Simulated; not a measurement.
{"property": "hyperfine couplings of a paramagnetic defect, as ESR and ENDOR would see them", "host": "rutile GeO₂", "formula": "GeO2", "defect": "Zn on a site of Ge", "symbol": "Zn_Ge", "charge": -1, "spin_S": "1/2", "method": "Every coupling is calculated by DFT, and not measured, in the plane-wave PAW program VASP 6.6.1 (a patched build), with the tensors as in Szász, Hornos, Marsman and Gali (Phys. Rev. B 88, 075202). Each is under its method's name: the screened hybrid HSE06; DD-PBE0, an unscreened hybrid with a share of 1/ε∞ = 0.249 of exact exchange (with ε∞ from r²SCAN in our DFT code); the meta-GGA r²SCAN; or the GGA PBEsol. With less exact exchange a trapped carrier tends to spread further. The cell has 144 sites, on r²SCAN's lattice from our DFT code, with the Γ point alone, a cutoff of 400 eV and the PAW files Ge_d_GW, O and Zn_GW. The starting structure and the spin came from an earlier search over sites, shapes and spins, in r²SCAN and HSE06 in our DFT code. HSE06 relaxed it at that spin, aiming at forces under 0.05 eV/Å. Each method was then made self-consistent at that one structure and spin, from HSE06's orbitals. The contact term includes VASP's perturbative term for the core's polarisation at O, which VASP finds with a GGA's potential in every method. It leaves out the frozen core's polarisation at Ge and Zn. The calculation is scalar-relativistic, with no spin–orbit coupling, and so has no g shift and no orbital term. It has no vibrations either. Nuclear spins, moments and abundances are from EasySpin's table, after Stone (IAEA INDC(NDS)-0658 and 0650). For Zn the quadrupole moment is from Stone's later table (INDC(NDS)-0833).", "lab_check": "For nuclei other than transition-metal guests' own, the method passed its check against 73 measured couplings of 45 centres: HSE06's median error in a coupling's size was 7%, with 65 within 30%. DD-PBE0's was 7%, r²SCAN's 10% and PBEsol's 19%. HSE06's median error in 16 measured quadrupole couplings' sizes was 8%, and 58 of 71 centres had the point group of their source's model. Signs weren't checked, and many of the measured values were read from abstracts or from others' tables. Another 8 measured centres have no finished calculation.", "known_error": "In tests in HSE06 on a few centres, the largest coupling of the atom with the most spin changed by up to 7% in a cell twice as large (5 centres, in SiC, AlN, Si₃N₄ and HfO₂), by up to 3% with a higher cutoff and finer grids (9 centres), and by under 1% when relaxed further (10). In the first two of those tests, weaker couplings changed by up to 11% and 6%. All of those were at the Γ point. For five more centres in smaller cells of InGaZnO₄, In₂O₃ and ZnO, three of them at a mean-value point, the higher cutoff and finer grids changed none by over 4%. In narrower gaps the spin reaches further, and the errors are larger: for Se⁺ in Si, in PBEsol, 512 sites on a mesh changed the nearest Si's coupling by about 20%, and a weaker one by over a factor of two. Each PAW file was tested on a few small radicals or free ions, against all-electron X2C in PySCF in the same functional, with the coupling's operator by our own code. Each isotope below has VASP's error in a for the worst test with s-like spin, and for the worst with pure p or d spin, whose a comes from polarisation alone, where there was such a test. Those errors are percentages of the all-electron HSE06 value, and a positive one lies on the side away from zero. With p or d spin, much of r²SCAN's and PBEsol's difference from HSE06 in a is this error in the core's treatment, so b and the atoms' spins compare the functionals more fairly. The field gradients weren't tested in that way. Quadrupole couplings of B, Zn, Ga, Ge and In may be somewhat off. Searching 47 defects again, with three times the random moves, found a state that was over 0.1 eV lower at 5 of their 154 stable charges (3%), all in oxides.", "definitions": "Couplings are for H = S·A·I, with the state's whole spin S, and include the sign of the isotope's magnetic moment. The isotropic part a is the contact term. The axial part b is half of the dipolar principal value of largest size, so an axial tensor has a + 2b along its axis and a − b across it. At g = 2, 28.0 MHz splits a line by 1 mT. Vzz is the electric field gradient's principal value of largest size, and η is |Vxx − Vyy|/|Vzz|. In the methods other than HSE06, b and Vzz are from the principal values whose axes lie nearest to HSE06's. An atom's spin is the net spin, in electrons, of all the space that is nearer to it than to any other atom, so a vacancy's is shared among its neighbours. The parts by angular momentum are those within its PAW sphere, which misses much of a diffuse orbital and can take in some of a neighbour's. Places are in Å from the defect's middle. They and the axes are in the Cartesian frame of the primitive cell below. A small v is a vacancy.", "notes": ["In PBEsol a level is partly filled, or a filled one lies above an empty one, so there the state isn't a gapped ground state at this spin.", "The a of Zn is rough here, as it leaves out the core's polarisation. VASP's term for that is 17% of it in HSE06, 17% of it in DD-PBE0, 25% of it in r²SCAN and 44% of it in PBEsol."], "structure_in_HSE06": {"in_words": "One Zn lies on a 6-fold site of Ge, with 6 O at 1.95 to 2.02 Å.", "atoms_as_element_x_y_z_spin": ["Zn 0.00 0.00 0.00 0.19", "O 0.88 -0.88 1.51 0.17", "O -0.88 0.88 -1.51 0.17", "O -0.88 0.88 1.51 0.17", "O 0.88 -0.88 -1.51 0.17", "O 1.43 1.43 0.00 0.00", "O -1.43 -1.43 0.00 0.00"]}, "spin_on_all_atoms_by_element": {"HSE06": {"Ge": -0.02, "O": 0.83, "Zn": 0.19}, "DD-PBE0": {"Ge": -0.02, "O": 0.82, "Zn": 0.19}, "r²SCAN": {"Ge": -0.02, "O": 0.83, "Zn": 0.19}, "PBEsol": {"Ge": -0.01, "O": 0.86, "Zn": 0.16}}, "isotopes": {"⁶⁷Zn": {"I": "5/2", "γ/2π_MHz/T": 2.669, "Q_barn": 0.122, "natural_abundance_percent": 4.1, "tests_on_radicals": {"with s-like spin": {"all_electron_a_in_HSE06_MHz": 577, "VASP's_error_percent": {"HSE06": -2, "r²SCAN": -1, "PBEsol": 0}}, "VASP's_error_in_b_in_HSE06_percent": 3}}, "¹⁷O": {"I": "5/2", "γ/2π_MHz/T": -5.774, "Q_barn": -0.0256, "natural_abundance_percent": 0.038, "tests_on_radicals": {"with s-like spin": {"all_electron_a_in_HSE06_MHz": -275, "VASP's_error_percent": {"HSE06": 3, "r²SCAN": 15, "PBEsol": 6}}, "with pure p spin": {"all_electron_a_in_HSE06_MHz": -58.8, "VASP's_error_percent": {"HSE06": 5, "r²SCAN": 69, "PBEsol": 19}}, "VASP's_error_in_b_in_HSE06_percent": 2}}, "⁷³Ge": {"I": "9/2", "γ/2π_MHz/T": -1.49, "Q_barn": -0.19, "natural_abundance_percent": 7.73, "tests_on_radicals": {"with s-like spin": {"all_electron_a_in_HSE06_MHz": -209, "VASP's_error_percent": {"HSE06": -3, "r²SCAN": -4, "PBEsol": 0}}, "with pure p spin": {"all_electron_a_in_HSE06_MHz": -60.2, "VASP's_error_percent": {"HSE06": -12, "r²SCAN": -18, "PBEsol": 1}}, "VASP's_error_in_b_in_HSE06_percent": -1}}}, "about_the_shells": "No symmetry was imposed on the runs. The approximate point group has those of the crystal's operations that keep the nearby atoms within 0.07 Å (0.2 Å in a flexible network, if its bonds match), and the main spins and their couplings within 15%, in HSE06 or on a mesh if one was run. Spins and tensors are averaged over it, since the supercell and its k-point often have less symmetry than the defect. Where they split like nuclei by more than that, the group found is too low. A shell is the nuclei of one element that lie about as far from the defect's middle and whose principal values match within about 5% of the largest, by symmetry or by chance. Its values are their mean, and its place, neighbours and axis are those of one of them. Only the defect's own atoms, those with the most spin and the most strongly coupled are given, and none that lies nearly as close to the defect's image in the next cell. The values are for one frozen structure, whose spin can be gathered on fewer atoms than ESR finds. A real centre that hops or tunnels between like distortions shows their average, and one on another of the host's sites may differ.", "approximate_point_group": "D2h", "shells": [{"nucleus": "⁶⁷Zn", "count": 1, "role": "the defect's own and the one with the most spin in HSE06", "place_Å": "0.00 0.00 0.00", "neighbours": "6 O at 1.95 to 2.02 Å", "spin_on_each_atom": {"HSE06": 0.189, "DD-PBE0": 0.19, "r²SCAN": 0.188, "PBEsol": 0.156}, "spin_in_its_sphere_in_HSE06": {"s": -0.017, "p": -0.02, "d": 0.224}, "isotropic_a_MHz": {"HSE06": -70.2, "DD-PBE0": -70.3, "r²SCAN": -47.9, "PBEsol": -22.6}, "axial_b_MHz": {"HSE06": -25.2, "DD-PBE0": -25.4, "r²SCAN": -23.4, "PBEsol": -18.9}, "principal_values_in_HSE06_MHz": [-121, -45.1, -44.9], "axis_of_b_in_HSE06": "0.71 0.71 0.00", "quadrupole_coupling_eQVzz/h_MHz": {"HSE06": -33.5, "DD-PBE0": -33.8, "r²SCAN": -30.6, "PBEsol": -22.3}, "η_in_HSE06": 0.38}, {"nucleus": "¹⁷O", "count": 4, "place_Å": "0.88 -0.88 1.51", "from_the_nearest_atom_with_the_most_spin_Å": 1.95, "neighbours": "2 Ge at 1.84 to 1.87 Å and 1 Zn at 1.95 Å", "spin_on_each_atom": {"HSE06": 0.174, "DD-PBE0": 0.175, "r²SCAN": 0.155, "PBEsol": 0.125}, "spin_in_its_sphere_in_HSE06": {"s": 0.006, "p": 0.153}, "isotropic_a_MHz": {"HSE06": -37.1, "DD-PBE0": -37.0, "r²SCAN": -38.4, "PBEsol": -20.9}, "core's_part_of_a_in_HSE06_MHz": 24.6, "axial_b_MHz": {"HSE06": -29.5, "DD-PBE0": -29.5, "r²SCAN": -26.0, "PBEsol": -18.3}, "principal_values_in_HSE06_MHz": [-96.1, -7.98, -7.23], "axis_of_b_in_HSE06": "0.38 -0.38 0.84", "quadrupole_coupling_eQVzz/h_MHz": {"HSE06": 8.77, "DD-PBE0": 8.76, "r²SCAN": 8.37, "PBEsol": 7.79}, "η_in_HSE06": 0.17}, {"nucleus": "⁷³Ge", "count": 2, "place_Å": "0.00 0.00 2.87", "from_the_nearest_atom_with_the_most_spin_Å": 2.87, "neighbours": "6 O at 1.84 to 1.93 Å", "spin_on_each_atom": {"HSE06": -0.003, "DD-PBE0": -0.003, "r²SCAN": -0.003, "PBEsol": -0.001}, "spin_in_its_sphere_in_HSE06": {"s": -0.004, "p": -0.002}, "isotropic_a_MHz": {"HSE06": 12.6, "DD-PBE0": 12.6, "r²SCAN": 10.4, "PBEsol": 6.78}, "axial_b_MHz": {"HSE06": -0.13, "DD-PBE0": -0.14, "r²SCAN": -0.13, "PBEsol": -0.17}, "principal_values_in_HSE06_MHz": [12.8, 12.7, 12.4], "axis_of_b_in_HSE06": "0.71 -0.71 0.00", "quadrupole_coupling_eQVzz/h_MHz": {"HSE06": -24.0, "DD-PBE0": -23.9, "r²SCAN": -23.0, "PBEsol": -23.2}, "η_in_HSE06": 0.51}, {"nucleus": "¹⁷O", "count": 2, "place_Å": "-1.43 -1.43 0.00", "from_the_nearest_atom_with_the_most_spin_Å": 2.02, "neighbours": "2 Ge at 1.80 Å and 1 Zn at 2.02 Å", "spin_on_each_atom": {"HSE06": -0.004, "DD-PBE0": -0.004, "r²SCAN": -0.003, "PBEsol": 0.004}, "spin_in_its_sphere_in_HSE06": {"s": -0.001, "p": -0.002}, "isotropic_a_MHz": {"HSE06": 7.11, "DD-PBE0": 7.19, "r²SCAN": 5.74, "PBEsol": 2.96}, "core's_part_of_a_in_HSE06_MHz": -0.21, "axial_b_MHz": {"HSE06": 0.14, "DD-PBE0": 0.14, "r²SCAN": 0.15, "PBEsol": -0.83}, "principal_values_in_HSE06_MHz": [7.39, 7.11, 6.84], "quadrupole_coupling_eQVzz/h_MHz": {"HSE06": 7.01, "DD-PBE0": 7.0, "r²SCAN": 6.87, "PBEsol": 6.75}, "η_in_HSE06": 0.7}, {"nucleus": "¹⁷O", "count": 8, "place_Å": "-3.08 1.36 2.88", "from_the_nearest_atom_with_the_most_spin_Å": 4.43, "neighbours": "3 Ge at 1.87 to 1.91 Å", "spin_on_each_atom": {"HSE06": 0.012, "DD-PBE0": 0.012, "r²SCAN": 0.017, "PBEsol": 0.017}, "spin_in_its_sphere_in_HSE06": {"p": 0.011}, "isotropic_a_MHz": {"HSE06": -1.44, "DD-PBE0": -1.43, "r²SCAN": -2.45, "PBEsol": -1.3}, "core's_part_of_a_in_HSE06_MHz": 1.87, "axial_b_MHz": {"HSE06": -2.41, "DD-PBE0": -2.38, "r²SCAN": -3.07, "PBEsol": -2.83}, "principal_values_in_HSE06_MHz": [-6.27, 1.06, 0.88], "axis_of_b_in_HSE06": "0.80 -0.37 -0.47", "quadrupole_coupling_eQVzz/h_MHz": {"HSE06": 7.9, "DD-PBE0": 7.89, "r²SCAN": 7.63, "PBEsol": 7.58}, "η_in_HSE06": 0.11}, {"nucleus": "⁷³Ge", "count": 4, "place_Å": "2.20 -2.20 1.44", "from_the_nearest_atom_with_the_most_spin_Å": 3.42, "neighbours": "6 O at 1.87 to 1.92 Å", "spin_on_each_atom": {"HSE06": -0.001, "DD-PBE0": -0.001, "r²SCAN": -0.001, "PBEsol": 0.0}, "spin_in_its_sphere_in_HSE06": {"s": -0.001, "p": -0.001, "d": 0.001}, "isotropic_a_MHz": {"HSE06": 4.7, "DD-PBE0": 4.68, "r²SCAN": 3.44, "PBEsol": 1.56}, "axial_b_MHz": {"HSE06": -0.18, "DD-PBE0": -0.18, "r²SCAN": -0.15, "PBEsol": -0.15}, "principal_values_in_HSE06_MHz": [4.9, 4.85, 4.35], "axis_of_b_in_HSE06": "0.71 -0.71 -0.03", "quadrupole_coupling_eQVzz/h_MHz": {"HSE06": 13.5, "DD-PBE0": 13.5, "r²SCAN": 12.1, "PBEsol": 11.4}, "η_in_HSE06": 0.02}, {"nucleus": "⁷³Ge", "count": 2, "place_Å": "0.00 0.00 5.74", "from_the_nearest_atom_with_the_most_spin_Å": 5.74, "neighbours": "6 O at 1.87 to 1.91 Å", "spin_on_each_atom": {"HSE06": 0.0, "DD-PBE0": 0.0, "r²SCAN": 0.0, "PBEsol": 0.0}, "isotropic_a_MHz": {"HSE06": 1.04, "DD-PBE0": 1.04, "r²SCAN": 0.77, "PBEsol": 0.61}, "axial_b_MHz": {"HSE06": -0.01, "DD-PBE0": -0.01, "r²SCAN": -0.01, "PBEsol": -0.01}, "principal_values_in_HSE06_MHz": [1.06, 1.04, 1.02], "quadrupole_coupling_eQVzz/h_MHz": {"HSE06": 18.3, "DD-PBE0": 18.3, "r²SCAN": 17.0, "PBEsol": 16.7}, "η_in_HSE06": 0.85}, {"nucleus": "⁷³Ge", "count": 4, "place_Å": "-2.20 2.20 -4.31", "from_the_nearest_atom_with_the_most_spin_Å": 5.32, "neighbours": "6 O at 1.87 to 1.91 Å", "spin_on_each_atom": {"HSE06": 0.0, "DD-PBE0": 0.0, "r²SCAN": -0.001, "PBEsol": 0.0}, "isotropic_a_MHz": {"HSE06": 0.72, "DD-PBE0": 0.71, "r²SCAN": 0.94, "PBEsol": 0.79}, "axial_b_MHz": {"HSE06": -0.03, "DD-PBE0": -0.03, "r²SCAN": -0.03, "PBEsol": -0.02}, "principal_values_in_HSE06_MHz": [0.76, 0.75, 0.66], "quadrupole_coupling_eQVzz/h_MHz": {"HSE06": 17.8, "DD-PBE0": 17.8, "r²SCAN": 16.5, "PBEsol": 16.2}, "η_in_HSE06": 0.82}], "agreement_between_methods": {"about": "Each is against HSE06. The overlap is 1 − Σ|s − s′|/Σ(|s| + |s′|) over all atoms, and is 1 where their spins are the same. The counts and the mean are over the shells above that have a principal value of 5 MHz or more in HSE06, and the mean is of the changes' sizes, in the principal value whose axis lies nearest to that of HSE06's largest. DD-PBE0 has nearly HSE06's share of exact exchange in this host, so their agreement is little test.", "DD-PBE0": {"overlap_of_the_atoms'_spins": 1.0, "shells_with_the_same_sign_of_a": "5 of 5", "same_strongest_shell": true, "mean_change_in_the_largest_principal_value_percent": 1}, "r²SCAN": {"overlap_of_the_atoms'_spins": 0.92, "shells_with_the_same_sign_of_a": "5 of 5", "same_strongest_shell": true, "mean_change_in_the_largest_principal_value_percent": 20}, "PBEsol": {"overlap_of_the_atoms'_spins": 0.77, "shells_with_the_same_sign_of_a": "5 of 5", "same_strongest_shell": true, "mean_change_in_the_largest_principal_value_percent": 46}}, "host_crystal": {"space_group": "P4_2/mnm", "primitive_cell_Å": ["0.0000 0.0000 2.8701", "4.4116 0.0000 0.0000", "0.0000 4.4116 0.0000"], "supercell_matrix": [[3, 0, 2], [-3, 2, 0], [-3, 0, 2]], "nearest_image_Å": 12.3}, "run_times": ["a rough start in PBEsol or PBEsol+U, an HSE06 relaxation, and the couplings in HSE06 and then in the three other methods, in VASP (144 atoms): 4,325 s on 16 vCPUs (Intel Xeon)."]}